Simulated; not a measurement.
{"formula": "BaLu2Te4", "space_group": "Pnma", "property": "band gap", "method": {"name": "HSE06, without phonons or spin–orbit coupling, but for the values that name the coupling", "program": "dft", "known_error": "In our tests on 150 semiconductors to which it gave 1 to 4 eV, HSE06 missed the measured gap by 0.3 eV on average, and was up to about 1 eV too narrow in ionic ones."}, "notes": ["The change that spin–orbit coupling makes to the gap is from HSE06 made self-consistent with it.", "HSE06's band edges weren't searched for again with the coupling, so its gap with that may really be narrower.", "In our tests on 16 gaps under 4 eV, HSE06 with the coupling was 0.2 eV narrower than measured on average, and it can be 1 eV narrower in an ionic crystal."], "caution": "The crystal's structure or ground state is in some doubt; see the notes after the results.", "values": {"band_gap_eV": 1.33, "gap_type": "direct", "valence_top_at": "Γ", "conduction_bottom_at": "Γ", "least_direct_gap_eV": 1.33, "band_gap_with_spin_orbit_eV": 1.07, "least_direct_gap_with_spin_orbit_eV": 1.07}, "structure": {"cell": {"a": 13.57, "b": 4.386, "c": 15.948}, "sites": [["Ba", "4c", 0.238, 0.25, 0.1704], ["Lu", "4c", 0.0572, 0.25, 0.3902], ["Lu", "4c", 0.0815, 0.25, 0.9037], ["Te", "4c", 0.0907, 0.25, 0.575], ["Te", "4c", 0.2962, 0.25, 0.8438], ["Te", "4c", 0.3748, 0.25, 0.5284], ["Te", "4c", 0.4718, 0.25, 0.2843]], "relaxed_in": "r²SCAN+rVV10", "starting_structure": "a measured one from the Crystallography Open Database"}, "ground_state": {"method": "r²SCAN+rVV10", "program": "dft", "energy_above_hull_meV_per_atom": 0, "band_gap_eV": 0.99, "band_gap_with_spin_orbit_eV": 0.76, "magnetic_order": "none"}, "notes_on_the_results": {"notes": ["The remaining notes are on the crystal's structure and ground state.", "The ground state's band edges weren't searched for again with spin–orbit coupling, so its gap with that may be too wide."]}, "run_times": {"this_property": ["HSE06 single point with band energies (28 atoms, 6 k-points, bands at 4 k-points): 38 s on 32 vCPUs (AMD EPYC).", "HSE06 single point (28 atoms, 4 k-points): 17 s on 32 vCPUs (AMD EPYC).", "HSE06+SOC single point (28 atoms, 4 k-points): 2.1 min on 32 vCPUs (AMD EPYC).", "Together these used 96 vCPU-minutes."]}}